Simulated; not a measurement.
{"step": "SiH2SiH2* → 2 SiH2*", "covered_by": "Cl*, 6 in the cell, or 4.4 a nm²", "face": "Mo₃Si(110)", "about": "Part of a network of reactions for the thermal atomic layer deposition of Mo3Si on itself. The slab was cut from the crystal at rev-vdW-DF2's lattice (a = 4.891 Å), and is 6.7 Å thick, with its lowest 44% of atoms held and Si outermost. In rev-vdW-DF2 it had the lowest surface energy of 15 endings of 5 low-index faces that aren't polar, each in its smallest cell, at chemical potentials midway between those of the film's equilibria with its two neighbouring solids. In rev-vdW-DF2's tests of this slab with Cl, CO and an adatom, a finer k-mesh than the energies' moved an energy of adsorption by up to 0.008 eV (0.5%), a wider cell (where the site was the same) by 0.005 eV (0.3%), and more held layers by 0.05 eV (3.1%), where the percentages are of those energies' mean size.", "method": "Plane-wave PAW DFT in our DFT code. rev-vdW-DF2 made the structures and vibrations, from starts that learned potentials proposed, and r²SCAN+rVV10, optB88-vdW and RPBE are single points on those structures. optB88-vdW is close kin to rev-vdW-DF2, so their agreement shows little. RPBE has no dispersion, so it binds large fragments too weakly, to the slab and to each other. A star marks what is adsorbed. Energies are electronic, with no zero-point energy unless they say so. PET-MAD ran with D3 dispersion. The slab is Mo48Si24, with its lowest 32 atoms held, in a cell of 1.35 nm² by 22.5 Å, with a dipole correction. Its k-mesh is 2×2 shifted for structures and 3×3 shifted for energies, which are extrapolated from a Gaussian smearing of 0.2 eV. Each energy had a search for lower electronic states. rev-vdW-DF2's also tested for a magnet, and the other methods have spin only where it found one. In a bond or a structure the slab's atoms are marked (s) and the layer's (l), and z is from the slab's highest atom under the layer alone. Atoms count as bonded within 1.22 times the sum of their covalent radii plus 0.1 Å, and hollows of different stacking aren't told apart. Wavenumbers are with the slab held still, so by the reduced mass the stretch of a bond to one of its atoms is too low, by up to about half where that atom is much the lighter. The layer is held still too, so the stretch of a heavy atom's bond to one of its light atoms can be several times too low. The layer's copies are spectators, and whatever the equation names is added to them. Every structure has that same count, which stay whole on the slab but are arranged anew, and its energy is taken against the layer alone, as its own search arranged it, which needn't be the lowest way. What is added can squeeze the spectators into the rest of a small cell, which can cost more than on a wide face at this coverage. Only a metal atom that is added, bare or in a complex, may bond to spectators, and not if one of its ligands is their like. Any other bond to one counts as another species, and so as another step. Whether such a layer would form, or last at a process's temperature, isn't tested here. Each reactant and product is at its lowest found, in a cell of its own with the whole layer.", "the_layer_alone_in_rev-vdW-DF2": {"copies_by_their_bonds": {"Cl to 1 Mo and 1 Si": 6}}, "search": "The learned potential PET-MAD began 18 scans and 40 guesses with the bonds half made, tried tops in 64 further arrangements of the spectators, and refined the lowest. DFT tried 3 of its lowest paths, and a lower one may exist. Moves between sites, of the spectators too, are taken to be faster than the step.", "known_errors": ["Against 15 barriers of small molecules on Ru, Rh, Ir and NiAl, derived from measurements (three are those of functionals that match molecular beams, one of them RPBE), the mean absolute error was 0.41 eV (46% of the mean size) in rev-vdW-DF2, 0.50 (55%) in r²SCAN+rVV10, 0.35 (39%) in optB88-vdW and 0.16 (18%) in RPBE. On average rev-vdW-DF2 put the 7 from the gas 0.56 eV (77%) too low, the 5 splittings on the surface 0.29 eV (31%) too low and the 3 recombinations 0.28 eV (22%) too high. In rev-vdW-DF2, 29 differences between them of over 0.2 eV (0.87 on average) were 58% off, and 86% had the right sign. So rev-vdW-DF2 missed our pass mark (0.2 eV and 25%, with differences under 50% off and 85% right in sign). RPBE met it. Trends between faces are barely tested. No measured case had a halogen, a precursor or a large ligand, or was on Mo or a silicide.", "That check is of clean faces. Among spectators only two values were checked, water's binding among O on Ru and CO's barrier to burning among O on Rh (with 0.44 of a layer, against the measured 0.5), and the mean absolute error was 0.18 eV (20% of the mean size) in rev-vdW-DF2, 0.33 (37%) in r²SCAN+rVV10, 0.18 (21%) in optB88-vdW and 0.27 (30%) in RPBE. These are too few for a pass.", "A lower arrangement may exist. A fragment that is no step's reactant has seldom had such a start.", "Of 161 random states and tops on covered faces, a search twice as long from another seed found one lower by over 0.1 eV for 29 (18%), by 1.12 eV at most, and only a higher one for 25. It found one for 1 of the 2 that had none.", "In 14 random cases with no spin in the narrower cells, VASP's r²SCAN+rVV10 gave the saddles' heights over their two ends within 0.008 eV of this program's on average (1.0% of their mean size), and 0.04 eV at worst."], "outcome": "In DFT a rough band between a minimum of the reactants and one of the products showed no saddle above both, so the top is the highest minimum on it.", "top_above_the_reactants_eV": {"covered": {"rev-vdW-DF2": 0.57, "r²SCAN+rVV10": 0.69, "optB88-vdW": 0.52, "RPBE": 0.59, "range": "0.17 eV, 29% of their mean size (0.17 eV without RPBE)"}}, "top_above_the_products_eV": {"covered": {"rev-vdW-DF2": 0.98, "r²SCAN+rVV10": 1.06, "optB88-vdW": 0.96, "RPBE": 0.87, "range": "0.19 eV, 20% of their mean size (0.10 eV without RPBE)"}}, "reaction_energy_eV": {"covered": {"rev-vdW-DF2": -0.41, "r²SCAN+rVV10": -0.37, "optB88-vdW": -0.44, "RPBE": -0.28, "range": "0.16 eV, 43% of their mean size (0.07 eV without RPBE)", "signs": "agree"}, "clean": {"rev-vdW-DF2": -0.15, "r²SCAN+rVV10": -0.06, "optB88-vdW": -0.23, "RPBE": -0.12}}, "rates": {"about": "By transition-state theory, at kT/h over the highest in free energy of the top and the two sides, with no tunnelling, diffusion or count of equivalent paths. Where two fragments meet, a constant is per site, and is to be multiplied by both coverages. The adsorbate's atoms vibrate harmonically on a rigid slab, with imaginary modes and those under 50 cm⁻¹ raised to that, which understates the entropy of what is loosely bound. They leave out the layer's own vibrations and the entropy of its arrangements.", "°C": [200, 300, 400], "forward": {"rev-vdW-DF2_zero_point_change_to_the_top_eV": 0.05, "rev-vdW-DF2_prefactor_over_the_top_at_300_°C_per_s": "1.6e+13", "log10_rate_constant_per_s": {"rev-vdW-DF2": [6.6, 7.8, 8.7], "r²SCAN+rVV10": [5.2, 6.7, 7.7], "optB88-vdW": [7.1, 8.2, 9.0], "RPBE": [6.3, 7.6, 8.5], "range": [1.9, 1.5, 1.3], "range_without_RPBE": [1.9, 1.5, 1.3]}}, "backward": {"rev-vdW-DF2_zero_point_change_to_the_top_eV": 0.0, "rev-vdW-DF2_prefactor_over_the_top_at_300_°C_per_s": "3.7e+13", "log10_rate_constant_per_s": {"rev-vdW-DF2": [3.1, 5.0, 6.4], "r²SCAN+rVV10": [2.1, 4.2, 5.7], "optB88-vdW": [3.3, 5.2, 6.5], "RPBE": [4.2, 5.9, 7.1], "range": [2.1, 1.7, 1.4], "range_without_RPBE": [1.2, 1.0, 0.8]}}}, "in_rev-vdW-DF2": {"apart": {"SiH2SiH2*": "Si to 2 Mo and 2 Si (×2); H to 1 Mo (×2)", "SiH2*": "Si to 2 Mo and 2 Si; H to 1 Mo"}, "along_the_path": {"before": {"eV_against_the_top_on_the_structures_mesh": 0.0, "parting_Si1–Si4_Å": 2.85, "bonded": "Si to 2 Mo and 2 Si; H to 1 Mo; Si to 2 Mo and 1 Si"}, "top": {"eV_against_the_top_on_the_structures_mesh": 0.0, "parting_Si1–Si4_Å": 2.85, "bonded": "Si to 2 Mo and 2 Si; H to 1 Mo; Si to 2 Mo and 1 Si"}, "after": {"eV_against_the_top_on_the_structures_mesh": -0.19, "parting_Si1–Si4_Å": 3.6, "bonded": "Si to 2 Mo and 2 Si; H to 1 Mo; Si to 1 Mo and 1 Si"}}, "at_the_top": {"bonds_to_the_slab_Å": {"Si1–Si(s)": [2.39, 2.85], "Si1–Mo(s)": [2.5, 2.6], "H2–Mo(s)": [1.79], "Si4–Mo(s)": [2.5, 2.89], "Si4–Si(s)": [2.56]}, "own_bonds_Å": {"Si1–H2": 1.71, "Si1–H3": 1.49, "Si1–Si4": 2.85, "Si4–H5": 1.51, "Si4–H6": 1.52}, "bader_charge_e": -0.26, "bader_charges_e": {"Si1": 0.97, "H2": -0.51, "H3": -0.59, "Si4": 1.14, "H5": -0.62, "H6": -0.64}, "work_function_eV": {"the_layer_alone": 5.11, "with_it": 5.1}, "wavenumbers_cm-1": "82 166 178 210 305 338 405 453 486 532 597 699 943 1137 1661 1981 2011 2161", "to_the_nearest_spectators_Å": ["H2–Cl(l) 2.82", "Si1–Cl(l) 3.38", "Si4–Cl(l) 4.51"], "structure_Å": "Si1 0.00 0.00 1.45; H2 1.63 -0.43 1.15; H3 0.25 -0.25 2.90; Si4 -2.46 1.42 1.64; H5 -3.68 1.14 2.50; H6 -1.36 1.40 2.68; Mo(s) -1.61 -0.41 -0.42; Mo(s) 1.57 -0.17 -0.62; Si(s) -0.04 -2.43 -0.03; Si(s) -0.04 1.91 0.01; Mo(s) -2.46 2.63 -0.55; Si(s) -4.05 0.39 -0.08; Cl(l) 4.22 -0.77 2.22; Cl(l) 1.15 -3.17 1.73; Cl(l) -6.84 2.52 1.67"}}, "run_times": ["a search for a fragment's layers with the learned potential PET-MAD (92 atoms): 3,029 s on 16 vCPUs (AMD EPYC).", "anneals by molecular dynamics, and relaxations with a learned potential, and not DFT (78 atoms): 100 s on one shared H100.", "relaxations with a learned potential, and not DFT (78 atoms): 1 s on one shared H100.", "rev-vdW-DF2 relaxation of a slab in our DFT code, 5 runs (78 atoms): 60 to 77 s each on 16 vCPUs (AMD EPYC, Intel Xeon).", "rev-vdW-DF2 single point on a slab in our DFT code, with a search for lower electronic states, 3 runs (78 to 84 atoms): 28 to 849 s each on 16 vCPUs (AMD EPYC, Intel Xeon).", "a search for a fragment's poses with the learned potential PET-MAD (78 atoms): 190 s on 16 vCPUs (AMD EPYC).", "a search for a step's saddles with the learned potential PET-MAD, 2 runs (78 to 84 atoms): 750 to 833 s each on 16 vCPUs (AMD EPYC).", "a search for a fragment's poses among spectators with the learned potential PET-MAD (84 atoms): 263 s on 16 vCPUs (AMD EPYC).", "rev-vdW-DF2 search for a saddle and its ends in our DFT code, with the learned potential PET-MAD choosing the steps (84 atoms): 4,741 s on 16 vCPUs (Intel Xeon).", "r²SCAN+rVV10 single point on a slab in our DFT code, with a search for lower electronic states, 2 runs (78 to 84 atoms): 124 to 134 s each on 16 vCPUs (AMD EPYC).", "optB88-vdW single point on a slab in our DFT code, with a search for lower electronic states, 2 runs (78 to 84 atoms): 52 to 61 s each on 16 vCPUs (AMD EPYC).", "RPBE single point on a slab in our DFT code, with a search for lower electronic states, 2 runs (78 to 84 atoms): 48 to 51 s each on 16 vCPUs (AMD EPYC, Intel Xeon).", "rev-vdW-DF2 force constants of an adsorbate by finite differences in our DFT code (84 atoms): 683 s on 16 vCPUs (Intel Xeon)."]}